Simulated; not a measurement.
{"material": "amorphous In₇₇Sn₂₃ oxide", "nominal_atomic_percent": {"In": 29.45, "O": 61.76, "Sn": 8.8}, "how_its_cells_were_made": "The learned potential PET-MAD-S 1.6 cooled 6 melts of about 102 atoms (starting temperature 3500 to 3700 K) at 78 to 240 K/ps, with its pressure corrected to DFT's, to 45% of their starting temperature, and then to 300 K in a few ps. VASP, in r²SCAN+rVV10 without spin, then relaxed each glass's atoms and volume at 0 K. Springs kept the hot anions from pairing. So fast a quench leaves more disorder than a real glass has, and the composition may really crystallise or unmix.", "cell": "Number 6 of 6. One cell's values scatter about the glass's.", "atoms_in_the_cell": {"In": 30, "O": 63, "Sn": 9}, "structure": {"method": "A learned potential's quench, last relaxed in r²SCAN+rVV10 by our DFT code.", "cubic_cell_side_angstrom": 11.032, "positions_angstrom": {"In": [[8.1, 5.93, 0.85], [1.81, 10.39, 4.79], [6.55, 9.46, 9.49], [2.39, 6.69, 8.65], [7.83, 6.69, 4.29], [6.34, 0.39, 5.17], [0.1, 4.35, 8.82], [2.56, 5.27, 5.44], [8.48, 4.01, 6.1], [6.31, 8.61, 1.97], [10.84, 5.25, 3.35], [7.72, 0.45, 0.91], [1.71, 1.62, 9.66], [4.84, 5.59, 2.4], [4.26, 11.03, 2.45], [7.95, 3.37, 9.43], [8.48, 6.59, 8.76], [4.82, 8.49, 4.9], [5.21, 3.38, 5.22], [5.61, 6.41, 6.99], [10.35, 2.79, 0.92], [1.9, 7.83, 2.72], [8.47, 9.18, 6.33], [4.69, 3.39, 8.16], [5.07, 2.85, 0.54], [1.98, 2.59, 3.08], [10.89, 7.08, 6.03], [4.23, 0.28, 7.64], [1.49, 2.25, 6.29], [9.75, 8.81, 2.64]], "O": [[5.68, 7.15, 3.51], [3.04, 0.97, 3.89], [9.36, 7.02, 10.57], [0.28, 0.79, 5.22], [7.33, 9.55, 0.33], [8.45, 2.24, 1.59], [8.85, 10.76, 2.69], [3.26, 3.53, 6.51], [7.2, 5.32, 10.0], [2.87, 6.16, 1.96], [3.78, 7.72, 9.86], [4.25, 4.88, 0.07], [9.61, 5.57, 5.09], [4.28, 5.52, 8.49], [1.14, 8.8, 6.17], [4.48, 9.28, 1.26], [0.83, 8.16, 8.99], [1.23, 6.07, 10.42], [9.09, 2.75, 4.39], [6.25, 4.43, 6.94], [0.74, 4.08, 1.86], [3.83, 6.94, 6.09], [1.78, 8.75, 0.7], [9.22, 4.83, 7.91], [9.02, 4.77, 2.31], [1.15, 5.67, 7.3], [8.42, 0.11, 5.5], [1.16, 3.67, 4.69], [3.18, 3.06, 1.46], [0.64, 9.76, 3.06], [6.28, 2.11, 3.93], [5.69, 1.01, 1.25], [5.88, 10.05, 3.57], [6.06, 6.82, 0.83], [6.87, 7.71, 5.89], [6.3, 4.19, 1.75], [3.15, 9.11, 3.8], [5.1, 10.04, 6.24], [10.31, 9.51, 0.6], [5.98, 2.88, 9.72], [8.38, 1.22, 10.01], [1.67, 3.65, 10.08], [1.19, 6.53, 4.39], [2.25, 0.19, 6.8], [11.0, 7.09, 1.97], [7.09, 4.69, 4.51], [1.99, 10.52, 9.43], [3.99, 4.51, 4.02], [6.44, 7.47, 8.76], [9.47, 7.74, 7.42], [0.16, 1.41, 2.52], [10.22, 10.47, 7.67], [4.73, 10.31, 9.42], [3.57, 1.82, 8.89], [0.14, 1.15, 10.91], [9.71, 3.98, 10.4], [2.67, 0.21, 0.9], [0.38, 2.37, 8.03], [5.4, 1.74, 6.59], [8.13, 7.51, 2.36], [7.52, 10.3, 7.91], [8.26, 2.42, 7.48], [9.45, 8.27, 4.68]], "Sn": [[8.88, 0.72, 8.17], [0.15, 7.75, 10.95], [5.28, 6.29, 10.12], [7.63, 3.37, 3.03], [2.26, 4.75, 0.61], [0.72, 10.8, 1.25], [1.01, 9.82, 7.85], [9.74, 0.89, 4.05], [3.34, 9.58, 10.71]]}}, "density": {"method": "The volume that VASP's r²SCAN+rVV10 gave after the learned potential's quench.", "known_error": "It was 4% from the measured density (root mean square) in 45 oxide glasses and dense films.", "g_per_cm3": 6.83}, "thermal_conductivity": {"method": "Calculated by the harmonic theory of Allen and Feldman, in r²SCAN+rVV10 without spin, by our plane-wave PAW DFT code. That relaxed the cell's atoms again at its volume, to 0.003 eV/Å, and found its force constants by perturbation theory, at 500 eV and Γ. They were interpolated to 4×4×4 wavevectors, with the long-ranged forces of the Born charges. A mode's diffusivity sums its couplings to the others by the heat flux, and we gave that sum's delta function a Gaussian's standard deviation of 0.99 meV, which is four spacings of the lower half of the modes. The modes have Bose–Einstein statistics, and the structure is frozen at every temperature. Anharmonicity, the long free paths of sound waves, any electrons' heat and a film's interfaces are left out.", "known_error": "It usually reads low, and it failed its check on films. For about 55 bulk oxide glasses at room temperature, it gave a median 0.8 of the measured value, and 0.65 to 1.1 for eight in ten. About a quarter of those were measured as diffusivities, which we multiplied by our own heat capacities. For 19 oxide and nitride films the median was 0.8 too, but that range was 0.5 to 1.6, and it predicted the changes between one laboratory's films no better than assuming none. In–Zn and In–Ga–Zn oxides read 0.45 to 0.75, and no oxide of Hf or Zr could be checked. Other temperatures are nearly unchecked, and the cold values can be much lower still, as Si₃N₄'s was at 100 K.", "at_300_k_w_per_m_k": 0.801, "along_x_y_and_z_at_300_k_w_per_m_k": [0.749, 0.849, 0.806], "by_temperature_w_per_m_k": {"100 K": 0.459, "150 K": 0.599, "200 K": 0.693, "250 K": 0.757, "300 K": 0.801, "400 K": 0.854, "500 K": 0.883, "600 K": 0.899}}, "dielectric_response": {"method": "Perturbation theory in r²SCAN+rVV10 by our DFT code, on a shifted 2×2×2 mesh, with the ions' part from the harmonic modes at Γ. One soft mode can dominate that part in a cell.", "known_error": "These weren't themselves checked against measurements. In 356 oxide cells both constants were a median 2% above those of a method in VASP, whose static constant erred by about 25% against measured oxides. That one was 1.6 to 1.8 times too high for five of nine films with much La or Zr, and only 0.4 to 0.6 of the four highest measured constants, those of Nb₂O₅, SrTa₂O₆, LaLuO₃ and a bismuth borate.", "electronic_dielectric_constant": 4.42, "static_dielectric_constant": 15.8, "mean_born_charges_e": {"In": 3.28, "O": -2.14, "Sn": 4.02}}, "notes_on_the_results": {"remarks": ["2 of the 6 melts showed Bragg peaks at first, and ended amorphous only when cooled again, faster."]}, "run_times": ["r²SCAN+rVV10 relaxation, perturbation theory with a field and Allen–Feldman sums in our DFT code (102 atoms): 754 s on 16 vCPUs (AMD EPYC)."]}